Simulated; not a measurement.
{"series": "Responses to fields and strains: Fluorite oxides with 2 Al on cation sites and 1 anion vacancy, in a cell of 32 formula units, as a (111) film at +1% strain", "what_changes": "the host", "about": "These values are gathered from the members' own records, and the series may have further members that aren't given here. A pair of members is compared in the methods that have both. The methods disagree on it if two put it in opposite orders, each by more than any stated margin, and it's otherwise too close to tell if one is within that margin. Signs are counted likewise. A percentage is null where the mean size is within the margin. Agreement between methods doesn't show that they're right.", "quantities": [{"quantity": "the polar phase's static permittivity normal to the film", "methods_and_checks": ["DFT, for one domain at 0 K, from structures that the learned potential PET-MAD proposed. Each functional has its own relaxations. Against measurements, the static permittivity of stress-free cells in r²SCAN+rVV10 had errors of −31 to +145% (8 values) in HfO2 and its alloys and −11 to +27% (6 values) in ZrO2 and its alloys."], "members": [{"member": "Hf0.5Zr0.5O2", "r²SCAN+rVV10": 26.9, "r²SCAN": 27.9, "PBEsol": 27.8, "LDA": 27.0}, {"member": "HfO2", "r²SCAN+rVV10": 24.1, "r²SCAN": 24.8, "PBEsol": 25.3, "LDA": 24.3}, {"member": "ZrO2", "r²SCAN+rVV10": 30.7, "r²SCAN": 30.9, "PBEsol": 32.7, "LDA": 32.1}], "agreement": {"margin": 0.3, "all methods": {"on_each_member's_sign": {"agree": 3, "disagree": 0}, "on_each_pair's_order": {"agree": 3, "disagree": 0}}, "r²SCAN against r²SCAN+rVV10": {"on_each_member's_sign": {"agree": 3, "disagree": 0}, "on_each_pair's_order": {"agree": 3, "disagree": 0}, "mean_difference": 0.633, "mean_absolute_difference_as_percent_of_the_mean_size": 2.3, "mean_absolute_difference_in_changes_between_members_as_percent_of_their_mean_size": 12.1}, "PBEsol against r²SCAN+rVV10": {"on_each_member's_sign": {"agree": 3, "disagree": 0}, "on_each_pair's_order": {"agree": 3, "disagree": 0}, "mean_difference": 1.37, "mean_absolute_difference_as_percent_of_the_mean_size": 5.0, "mean_absolute_difference_in_changes_between_members_as_percent_of_their_mean_size": 16.7}, "LDA against r²SCAN+rVV10": {"on_each_member's_sign": {"agree": 3, "disagree": 0}, "on_each_pair's_order": {"agree": 3, "disagree": 0}, "mean_difference": 0.567, "mean_absolute_difference_as_percent_of_the_mean_size": 2.1, "mean_absolute_difference_in_changes_between_members_as_percent_of_their_mean_size": 19.7}}}, {"quantity": "the polar phase's e33, in C/m²", "methods_and_checks": ["DFT, for one domain at 0 K, from structures that the learned potential PET-MAD proposed. Each functional has its own relaxations. Signs are for an axis along the polarisation, as counted from the fluorite structure. This quantity wasn't checked against measurements in HfO2 or ZrO2."], "members": [{"member": "Hf0.5Zr0.5O2", "r²SCAN+rVV10": -1.24, "r²SCAN": -1.25, "PBEsol": -1.25, "LDA": -1.32}, {"member": "HfO2", "r²SCAN+rVV10": -1.34, "r²SCAN": -1.35, "PBEsol": -1.34, "LDA": -1.44}, {"member": "ZrO2", "r²SCAN+rVV10": -1.21, "r²SCAN": -1.1, "PBEsol": -1.24, "LDA": -1.49}], "agreement": {"margin": 0.015, "all methods": {"on_each_member's_sign": {"agree": 3, "disagree": 0}, "on_each_pair's_order": {"agree": 1, "disagree": 2}}, "r²SCAN against r²SCAN+rVV10": {"on_each_member's_sign": {"agree": 3, "disagree": 0}, "on_each_pair's_order": {"agree": 3, "disagree": 0}, "mean_difference": 0.03, "mean_absolute_difference_as_percent_of_the_mean_size": 3.4, "mean_absolute_difference_in_changes_between_members_as_percent_of_their_mean_size": 92.3}, "PBEsol against r²SCAN+rVV10": {"on_each_member's_sign": {"agree": 3, "disagree": 0}, "on_each_pair's_order": {"agree": 2, "disagree": 0, "too_close_to_tell": 1}, "mean_difference": -0.0133, "mean_absolute_difference_as_percent_of_the_mean_size": 1.1, "mean_absolute_difference_in_changes_between_members_as_percent_of_their_mean_size": 23.1}, "LDA against r²SCAN+rVV10": {"on_each_member's_sign": {"agree": 3, "disagree": 0}, "on_each_pair's_order": {"agree": 1, "disagree": 2}, "mean_difference": -0.153, "mean_absolute_difference_as_percent_of_the_mean_size": 12.1, "mean_absolute_difference_in_changes_between_members_as_percent_of_their_mean_size": 153.8}}}, {"quantity": "the polar phase's d33 with its plane clamped, in pm/V", "methods_and_checks": ["DFT, for one domain at 0 K, from structures that the learned potential PET-MAD proposed. Each functional has its own relaxations. Signs are for an axis along the polarisation, as counted from the fluorite structure. This quantity wasn't checked against measurements in HfO2 or ZrO2."], "members": [{"member": "Hf0.5Zr0.5O2", "r²SCAN+rVV10": -1.52, "r²SCAN": -1.57, "PBEsol": -1.79, "LDA": -0.82}, {"member": "HfO2", "r²SCAN+rVV10": -1.97, "r²SCAN": -2.04, "PBEsol": -2.17, "LDA": -1.18}, {"member": "ZrO2", "r²SCAN+rVV10": -0.7, "r²SCAN": -0.41, "PBEsol": -0.88, "LDA": -0.31}], "agreement": {"margin": 0.05, "all methods": {"on_each_member's_sign": {"agree": 3, "disagree": 0}, "on_each_pair's_order": {"agree": 3, "disagree": 0}}, "r²SCAN against r²SCAN+rVV10": {"on_each_member's_sign": {"agree": 3, "disagree": 0}, "on_each_pair's_order": {"agree": 3, "disagree": 0}, "mean_difference": 0.0567, "mean_absolute_difference_as_percent_of_the_mean_size": 9.8, "mean_absolute_difference_in_changes_between_members_as_percent_of_their_mean_size": 28.3}, "PBEsol against r²SCAN+rVV10": {"on_each_member's_sign": {"agree": 3, "disagree": 0}, "on_each_pair's_order": {"agree": 3, "disagree": 0}, "mean_difference": -0.217, "mean_absolute_difference_as_percent_of_the_mean_size": 15.5, "mean_absolute_difference_in_changes_between_members_as_percent_of_their_mean_size": 7.1}, "LDA against r²SCAN+rVV10": {"on_each_member's_sign": {"agree": 3, "disagree": 0}, "on_each_pair's_order": {"agree": 3, "disagree": 0}, "mean_difference": 0.627, "mean_absolute_difference_as_percent_of_the_mean_size": 44.9, "mean_absolute_difference_in_changes_between_members_as_percent_of_their_mean_size": 31.5}}}, {"quantity": "the tetragonal phase's static permittivity normal to the film, with its fourfold axis at about 55° to the film's normal", "methods_and_checks": ["DFT, for one domain at 0 K, from structures that the learned potential PET-MAD proposed. Each functional has its own relaxations. Against measurements, the static permittivity of stress-free cells in r²SCAN+rVV10 had errors of −31 to +145% (8 values) in HfO2 and its alloys and −11 to +27% (6 values) in ZrO2 and its alloys."], "members": [{"member": "Hf0.5Zr0.5O2", "note": "In every method the tetragonal cell has distorted with the cell's own period, and only 53 to 65% of the Hf and Zr that could have eight bonds keep them. That can halve its permittivity.", "r²SCAN+rVV10": 41.9, "r²SCAN": 73.4, "PBEsol": 42.4, "LDA": 37.9}, {"member": "HfO2", "note": "In every method the tetragonal cell has distorted with the cell's own period, and only 46% of the Hf and Zr that could have eight bonds keep them. That can halve its permittivity.", "r²SCAN+rVV10": 28.9, "r²SCAN": 30.9, "PBEsol": 32.6, "LDA": 31.8}, {"member": "ZrO2", "note": "In r²SCAN and PBEsol the tetragonal cell has distorted with the cell's own period, and only 69 to 76% of the Hf and Zr that could have eight bonds keep them. That can halve its permittivity. The other methods are in a less distorted form.", "r²SCAN+rVV10": 38.0, "r²SCAN": 43.8, "PBEsol": 38.8, "LDA": 40.2}], "agreement": {"margin": 0.4, "all methods": {"on_each_member's_sign": {"agree": 3, "disagree": 0}, "on_each_pair's_order": {"agree": 2, "disagree": 1}}, "r²SCAN against r²SCAN+rVV10": {"on_each_member's_sign": {"agree": 3, "disagree": 0}, "on_each_pair's_order": {"agree": 3, "disagree": 0}, "mean_difference": 13.1, "mean_absolute_difference_as_percent_of_the_mean_size": 36.1, "mean_absolute_difference_in_changes_between_members_as_percent_of_their_mean_size": 226.9}, "PBEsol against r²SCAN+rVV10": {"on_each_member's_sign": {"agree": 3, "disagree": 0}, "on_each_pair's_order": {"agree": 3, "disagree": 0}, "mean_difference": 1.67, "mean_absolute_difference_as_percent_of_the_mean_size": 4.6, "mean_absolute_difference_in_changes_between_members_as_percent_of_their_mean_size": 24.6}, "LDA against r²SCAN+rVV10": {"on_each_member's_sign": {"agree": 3, "disagree": 0}, "on_each_pair's_order": {"agree": 2, "disagree": 1}, "mean_difference": 0.367, "mean_absolute_difference_as_percent_of_the_mean_size": 8.4, "mean_absolute_difference_in_changes_between_members_as_percent_of_their_mean_size": 53.1}}}, {"quantity": "the monoclinic phase's static permittivity normal to the film, with its long axis (when stress-free) at about 55° to the film's normal, its twofold axis at about 55° to the film's normal and the normal within its acute angle"}]}